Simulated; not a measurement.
{"formula": "Rb3V2Br9", "space_group": "P6_3/mmc", "property": "refractive index and optical absorption", "method": {"name": "r²SCAN+U+rVV10 by independent particles, moved to HSE06's gap, without excitons, local fields, phonons or spin–orbit coupling", "program": "dft", "known_error": "We have no test on magnets, and in our tests on 54 other crystals with direct gaps over 1.2 eV, it missed the refractive index measured below the gap by 3% on average."}, "notes": ["HSE06 can hold up moments and open a false gap in a compound that is really a metal, as many with one d electron or a mixed valence are.", "The onsets share the error of HSE06's gap. In our tests on 44 magnetic insulators of 3d metals, HSE06 missed the measured gap, mostly an edge of absorption, by 0.7 eV on average, and was usually too wide.", "Coordinates of k are in the reciprocal axes of the conventional cell.", "The remaining notes are on the crystal's structure and ground state.", "In our tests on five chlorides and bromides, the gap in r²SCAN with a U was up to 1.5 eV too narrow.", "r²SCAN+U+rVV10 can choose the wrong magnetic order, or give one to a crystal that really has none."], "caution": "Some of these results are doubtful; see the notes after them.", "structure": {"cell": {"a": 7.358, "c": 18.409}, "sites": [["Rb", "2b", 0, 0, 0.25], ["Rb", "4f", "1/3", "2/3", 0.0733], ["V", "4f", "1/3", "2/3", 0.6572], ["Br", "6h", 0.5072, 0.0144, 0.25], ["Br", "12k", 0.1688, 0.3376, 0.5874]], "relaxed_in": "r²SCAN+U+rVV10 (U = 1 eV on V)", "starting_structure": "a calculated one from the Materials Project"}, "values": {"refractive_index_at_long_wavelengths": 1.89, "electronic_permittivity": 3.59, "refractive_index_at_589_nm": 1.98, "refractive_index_at_589_nm_by_polarisation": {"across c": 1.98, "along c": 1.99}, "birefringence_at_long_wavelengths": 0.007, "birefringence_at_589_nm": 0.011, "abbe_number": null, "onset_of_direct_absorption_at_1_per_μm_eV": 2.47, "onset_above_band_gap_eV": 0.33, "onset_of_direct_absorption_at_10_per_μm_eV": 3.36, "direct_absorption_at_589_nm_per_μm": 0, "efficiency_of_an_ideal_solar_cell_0.5_μm_thick_by_direct_absorption_percent": 10.8}, "ground_state": {"method": "r²SCAN+U+rVV10", "program": "dft", "energy_above_hull_meV_per_atom": 0, "magnetic_order": "ferromagnetic", "kind_of_order_is_decided_in_this_method": false}, "notes_on_the_results": {"notes": ["Every transition is moved up by 1.21 eV, which makes the least direct gap 2.36 eV, as in HSE06. The band gap in HSE06 is 2.14 eV, and without phonons nothing is absorbed between the two.", "The transition across r²SCAN+U+rVV10's least direct gap, at a point near k = (0.3, 0, 0), is forbidden or nearly so: its Kane energy 2|p|²/m is under 0.01 eV. The first transition at that point whose mean Kane energy is 1 eV or more lies 2.56 eV higher.", "Some polarisation reaches 1 per μm at 2.45 eV, and at 2.58 eV all of them do, a spread of 0.13 eV. By axis, it is first reached at 2.45 eV across c and 2.58 eV along c. In between, the strongest absorption falls back to 1.2 per μm, at 2.56 eV.", "Up to 9 eV, the mean ε₂, smoothed, has 5 peaks, of which the lowest in energy and the most prominent are 0.57 at 2.7 eV, 0.98 at 3.4 eV, 2.3 at 5.1 eV and 3.7 at 6.1 eV.", "The mean index rises by 0.1272 from 656 to 486 nm, for an Abbe number of 7.7, which doesn't count, since the crystal absorbs at or near those wavelengths.", "Sunlight (AM1.5G) offers 11.7 mA/cm² above the band gap of 2.14 eV, of which a film 500 nm thick on a mirror, with no reflection at its front, absorbs 6.5 by direct transitions. With only the radiative loss of a perfect absorber with that gap, a film's efficiency would be 10.8%. That is as uncertain as the absorption near the edge.", "The shift exceeds the gap that it corrects, so the strength of the absorption near the edge is uncertain. Where that absorption is strong, the index is uncertain too, even at long wavelengths. In a magnet one shift for all transitions is crude, and those within an ion's own shell, which colour many such crystals, are missing.", "The remaining notes are on the crystal's structure and ground state.", "The magnetic order is undecided, since the lowest states are too close to rank with confidence.", "The gap depends on the order: in r²SCAN+U+rVV10 and on the same k-points, another state, with opposed spins and no net moment, has a gap that is 0.22 eV wider."]}, "run_times": {"this_property": ["HSE06 single point with band energies (28 atoms, 18 k-points, bands at 3 k-points, spin-polarised): 65 s on 32 vCPUs (AMD EPYC).", "r²SCAN+U+rVV10 single point with independent-particle optics, 2 runs (28 atoms, 72 k-points, spin-polarised): 77 s (1 k-point for the optics, 65 empty bands) and 26 min (170 empty bands) on 16 vCPUs (AMD EPYC).", "Together these used 8.0 vCPU-hours."]}}